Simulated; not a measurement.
{"formula": "La3RuPd2", "space_group": "Cmmm", "property": "optical response and colour of a metal", "method": {"name": "r²SCAN", "program": "dft", "known_error": "In our tests on 21 metals, its reflectance near 633 nm missed the measured one by 4 percentage points in the median, but by 19 to 28 in copper, TiN and AuAl₂, and in an earlier test by 38 in VN."}, "notes": ["The spectrum is that of independent particles, without local fields or spin–orbit coupling. The free electrons' damping isn't calculated, but taken as 0.1 eV. The transitions between bands are smeared by 0.1 eV, and their lifetimes, which would smooth peaks and dips, are left out.", "A reflectance is a flat surface's at normal incidence, and the colour is that of its mirror reflection in daylight. They and ε are means over polarisations. The film is free-standing and has that mean ε, and the sunlight is AM1.5G. The sphere is far smaller than the wavelength, and a value for a range is a mean over photon energy.", "r²SCAN misplaces the f levels of La, so the transitions from or to them are unreliable.", "The lowest plasmon is taken as the first energy at which ε₁ rises through zero with an ε₂ under 2, or under 5 if that zero is sharp. The strongest peak of energy loss can lie far higher. Over 8 eV ε₁ often grazes zero, so the plasmon can be many eV wide, and another zero could have counted. Its energy hasn't been tested against measurement."], "values": {"unscreened_plasma_energy_of_free_electrons_eV": 3.5, "least_unscreened_plasma_energy_over_polarisations_eV": 3.25, "polarisation_of_plasmon_and_onset": "along c", "lowest_plasmon_eV": 10.87, "interband_onset_eV": null, "reflectance_percent": {"450 nm": 51, "550 nm": 57, "633 nm": 58, "650 nm": 57}, "permittivity_at_633_nm": {"ε1": -1.0, "ε2": 24}, "interband_ε2": {"0.5 eV": 51, "0.75 eV": 43, "1 eV": 33, "1.25 eV": 27, "1.5 eV": 25, "2 eV": 24, "3 eV": 12, "5 eV": 9.2}, "plasmonic_quality_−ε1/ε2_at_633_nm": 0.04, "colour_CIELAB": {"L*": 80, "a*": 0, "b*": 6, "C*": 6}, "sunlight_absorbed_by_an_opaque_piece_percent": 42, "daylight_through_a_10_nm_film_percent": 23, "width_of_hyperbolic_range_eV": 0.0, "absorption_of_a_small_sphere_in_water_um2_per_um3": {"400 to 700 nm": 16, "700 to 1350 nm": 5.1}, "mean_interband_ε2_from_800_to_2500_nm": 34}, "structure": {"cell": {"a": 5.15, "b": 15.209, "c": 7.31}, "sites": [["La", "4k", 0, 0, 0.24], ["La", "8n", 0, 0.3294, 0.2393], ["Ru", "4i", 0, 0.1707, 0], ["Pd", "2b", 0.5, 0, 0], ["Pd", "2c", 0.5, 0, 0.5], ["Pd", "4j", 0, 0.1607, 0.5]], "relaxed_in": "r²SCAN", "starting_structure": "a calculated one from the Alexandria database"}, "ground_state": {"method": "r²SCAN", "program": "dft", "energy_above_hull_meV_per_atom": 69, "magnetic_order": "none"}, "notes_on_the_results": {"notes": ["The free electrons' plasma energy is 3.50 eV (3.5 along a, 3.2 along b and 3.7 along c). The plasmon is given for light polarised along c, where the crystal conducts best. That polarisation's ε₁ first rises through zero at 1.06 eV, but with an ε₂ of 26 that is too damped to count as a plasmon. The lowest zero that is sharp, or has little loss, is the plasmon at 10.87 eV.", "For light polarised along c, the ε₂ of the transitions between bands is already over 1 at 0.3 eV, the lowest energy that is looked at, so no onset is given. A clear window, in which it stays under 1 just above the plasmon, is looked for only where the plasmon lies under 5 eV.", "The absorption of a small sphere of it in water has no strong, clear peak between 0.5 and 5 eV, but rises to 57 μm² per μm³ by 5 eV. The sphere's plasmon needs ε₁ near −3.5 and a small ε₂.", "From 1.07 eV to 1.95 eV, ε₁ is negative for one polarisation and positive for another, and that is the widest of several such stretches. But to count as hyperbolic it has to be larger in size than ε₂ in both, and no such range is 0.05 eV wide. Within that stretch it comes nearest at 1.20 eV, where ε is −3.3 + 30i along a, −2.6 + 30i along b and 2.9 + 25i along c."]}, "run_times": {"this_property": ["r²SCAN single point with independent-particle optics (12 atoms, 192 k-points, 96-point k-mesh for the optics, 270 bands, k·p interpolation between the k-points): 7.2 min on 4 vCPUs (Intel Xeon)."]}}